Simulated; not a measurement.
{"formula": "Fe3Ni", "space_group": "I4/mmm", "property": "electric field gradients and quadrupole couplings", "method": {"name": "r²SCAN", "program": "our DFT code", "known_error": "In our tests on 74 crystals, none a known magnet or with a U, 83 quadrupole couplings lay typically 10% from the measured ones, but small ones can be far off, and in four salts with nearly degenerate d orbitals Fe's Mössbauer splittings were mostly 1.6 to 3 times too large."}, "notes": ["The gradients are for atoms at rest. Vzz is the tensor's principal value of largest size. A coupling is the size of eQVzz/h, for the isotope's tabulated quadrupole moment Q (Stone, IAEA, INDC(NDS)-0833, 2021). A site's number counts its element's sites in the structure's order.", "The gradient at Ni is less sure than the known error says. In our repeats of gradients over 0.3 × 10²¹ V/m² that passed our other checks, our DFT code's and VASP's sizes differed by over a quarter at 17 of 48 sites of Ni and 12 of 44 of Ir, against 4% of all others.", "The gradients are those of the magnetic state, whose order, uneven filling of the orbitals or slight distortion can give a site a gradient or an asymmetry that the structure's symmetry forbids. Where it makes a site's atoms differ, the largest is given. An NQR line leaves out the hyperfine field of that order, which would split it.", "The remaining notes are on the crystal's structure and ground state.", "r²SCAN puts the magnetic metals Cr, Fe and Co too low in energy beside many of their compounds, so one that has been made can seem unstable, most of all where that element is among its competing phases.", "r²SCAN can give a metal moments that are too large, or that the real one lacks, and can choose the wrong order."], "caution": "Some of these results are doubtful; see the notes after them.", "values": {"sites": {"Fe1": {"Vzz_1e21_V_per_m2": -1.65, "asymmetry": 0.0}, "Fe2": {"Vzz_1e21_V_per_m2": 1.55, "asymmetry": 0.0}, "Ni": {"Vzz_1e21_V_per_m2": 1.7, "asymmetry": 0.0, "Vzz_axis": "along c", "isotope": "61Ni", "quadrupole_coupling_size_MHz": 6.66, "highest_NQR_line_MHz": 3.33}}}, "structure": {"cell": {"a": 3.46, "c": 7.806}, "sites": [["Fe", "2a", 0, 0, 0], ["Fe", "4d", 0, 0.5, 0.25], ["Ni", "2b", 0, 0, 0.5]], "relaxed_in": "r²SCAN", "starting_structure": "a calculated one from the Alexandria database"}, "ground_state": {"method": "r²SCAN", "program": "our DFT code", "energy_above_hull_meV_per_atom": 61, "magnetic_order": "ferromagnetic"}, "notes_on_the_results": {"notes": ["By Löwdin's projections, Ni's d orbitals hold 8.79 electrons, and dxy + dx²−y² − (dxz + dyz)/2 − dz² is +0.05, with z along the axis of Vzz. These counts move charge from anions to cations, so they compare only between sites with like neighbours, and to about 0.03 electron. A positive imbalance makes Vzz more positive, but uneven p orbitals, which aren't counted, often outweigh it.", "At Fe1 and Fe2, a coarser mesh of k-points may change the gradient by up to a quarter, or by 0.04 × 10²¹ V/m² where it is small.", "The remaining notes are on the crystal's structure and ground state.", "Another structure of this formula, one built by analogy with a form of Fe₃Co, in space group P4/mmm, lies 37 meV per atom below the crystal."]}, "run_times": {"this_property": ["Our DFT code, r²SCAN single point with electric field gradients, 2 runs (4 atoms, spin-polarised): 53 s (9,216 k-points) and 2.9 min (23,328 k-points) on 16 vCPUs (Intel Xeon).", "Our DFT code, r²SCAN single point (4 atoms, 4,500 k-points, spin-polarised): 1.9 min on 4 vCPUs (Intel Xeon).", "Together these used 68 vCPU-minutes."]}}